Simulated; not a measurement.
{"fragment": "Mo(NH2)(HF)F4", "formula": "MoH3NF5", "face": "β-Mo₂N(001)", "about": "Part of a network of reactions for the thermal atomic layer deposition of Mo2N on itself. The slab was cut from the crystal at rev-vdW-DF2's lattice (a = 4.244, c = 7.987 Å), and is 10.3 Å thick, with its lowest 67% of atoms held and Mo and N outermost. In rev-vdW-DF2 it had the lowest surface energy of 12 endings with the film's own formula, of 8 low-index faces that aren't polar, each in its smallest cell. In rev-vdW-DF2's tests of this slab with Cl, CO and an adatom, a finer k-mesh than the energies' moved an energy of adsorption by up to 0.03 eV (1.3%), a wider cell (where the site was the same) by 0.01 eV (0.4%), and more held layers by 0.01 eV (0.6%), where the percentages are of those energies' mean size. In rev-vdW-DF2 3.5% of the bulk crystal's phonon modes are imaginary, down to 125i cm⁻¹, so it may distort, though this slab didn't. By that functional's static energies this ending would take up more N wherever the film is stable, so a lone fragment here binds to a face that would probably be partly covered. Vibrations are taken on a rigid slab, so by the reduced mass the stretch of a bond to one of its N, other than H's, can be a quarter or more too low. The film is taken to be this form of the crystal, though it may grow in another, or be amorphous.", "method": "Plane-wave PAW DFT. rev-vdW-DF2 made the structures and vibrations, from starts that learned potentials proposed, and r²SCAN+rVV10, optB88-vdW and RPBE are single points on those structures. optB88-vdW is close kin to rev-vdW-DF2, so their agreement shows little, and RPBE has no dispersion, so it binds large fragments too weakly. A star marks what is adsorbed. Each fragment is alone in its cell on a clean face, where a film that grows is crowded and rough. Energies are electronic, with no zero-point energy unless they say so. The slab is Mo72N36, with its lowest 72 atoms held, in a cell of 1.08 nm² by 27.5 Å, with a dipole correction. Its k-mesh is 2×2 shifted for structures and 3×3 shifted for energies, which are extrapolated from a Gaussian smearing of 0.2 eV. Each energy had a search for lower electronic states. rev-vdW-DF2's also tested for a magnet, and the other methods have spin only where it found one. Free molecules and solids were relaxed in rev-vdW-DF2 too, in cells and meshes of their own, and each method has one cutoff for them and the slab. Atoms count as bonded within 1.22 times the sum of their covalent radii plus 0.1 Å, and hollows of different stacking aren't told apart. Wavenumbers are with the slab held still, so by the reduced mass the stretch of a bond to one of its atoms is too low, by up to about half where that atom is much the lighter.", "search": "The learned potential PET-MAD relaxed 112 starts, which were made by docking it at random sites. It then tried 96 changes to the lowest. Another learned potential relaxed 144 more starts. DFT relaxed 5 of the proposed structures.", "known_errors": ["Against 9 binding energies of H, O and small molecules on Ru, Rh and Ir, derived from measurements, the mean absolute error was 0.33 eV (29% of the mean size) in rev-vdW-DF2, 0.49 (43%) in r²SCAN+rVV10, 0.33 (29%) in optB88-vdW and 0.29 (25%) in RPBE. In rev-vdW-DF2, all of them were too strong. RPBE's error is mostly that of NH₃ and two alkanes, which it binds too weakly or not at all. In rev-vdW-DF2, 7 differences between them of over 0.2 eV (0.61 on average) were 25% off, and 100% had the right sign. So rev-vdW-DF2 missed our pass mark (0.2 eV and 25%, with differences under 50% off and 85% right in sign). Trends between faces are barely tested. No measured case had a halogen, a precursor or a large ligand, or was on Mo or a compound.", "In all 26 whole reactions that were checked against tabulated enthalpies (of metal halides, carbonyls and RuO₄), all four methods put the way from the gaseous precursor to the film too far uphill, by a mean 1.6 to 1.9 eV a molecule (47% to 57% of the mean size). Their spread doesn't show this error, and how it's shared among the steps is unknown.", "A random 75 early fragments were searched again, about three times as hard and from another seed. In rev-vdW-DF2 that found a state over 0.1 eV lower (3% of a mean formation energy) in 6 of them, by at most 0.8 eV. The larger ones among them had had about 50 to 65 starts on PET-MAD, where later ones have 112."], "first_starts_that_became_something_else_on_PET-MAD": {"Mo(NH2)F4* + HF*": 66, "Mo(NH2)F5* + H*": 11, "Mo(NH3)F5*": 10, "Mo(NH2)F3* + HF* + F*": 5, "others": 10}, "run_times": ["a search for a fragment's poses with the learned potential PET-MAD (118 atoms): 1,908 s on 16 vCPUs (Intel Xeon).", "relaxations with a learned potential, and not DFT (118 atoms): 19 s on one shared H100.", "rev-vdW-DF2 relaxation of a slab, 6 runs (108 to 118 atoms): 56 to 3,478 s each on 16 vCPUs (AMD EPYC, Intel Xeon).", "rev-vdW-DF2 single point on a slab, with a search for lower electronic states, 2 runs (108 atoms): 31 to 1,487 s each on 16 vCPUs (AMD EPYC, Intel Xeon).", "r²SCAN+rVV10 single point on a slab, with a search for lower electronic states (108 atoms): 227 s on 16 vCPUs (AMD EPYC).", "optB88-vdW single point on a slab, with a search for lower electronic states (108 atoms): 95 s on 16 vCPUs (Intel Xeon).", "RPBE single point on a slab, with a search for lower electronic states (108 atoms): 122 s on 16 vCPUs (Intel Xeon)."]}